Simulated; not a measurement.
{"formula": "CaCu2Si", "space_group": "P6_3/mmc", "property": "electric field gradients and quadrupole couplings", "method": {"name": "r²SCAN", "program": "dft", "known_error": "In our tests on 74 crystals, 83 quadrupole couplings of various elements lay typically 10% from the measured ones, and within 25% four times in five, though small ones can be far off."}, "notes": ["The gradients are for atoms at rest. Vzz is the tensor's principal value of largest size. A coupling is the size of eQVzz/h, for the isotope's tabulated quadrupole moment Q (Stone, IAEA, INDC(NDS)-0833, 2021)."], "caution": "Some of these results are doubtful; see the notes after them.", "structure": {"cell": {"a": 4.067, "c": 9.906}, "sites": [["Ca", "2c", "1/3", "2/3", 0.25], ["Cu", "4f", "1/3", "2/3", 0.544], ["Si", "2a", 0, 0, 0]], "relaxed_in": "r²SCAN", "starting_structure": "a calculated one from the Alexandria database"}, "values": {"sites": {"Ca": {"Vzz_1e21_V_per_m2": -2.04, "asymmetry": 0.0, "isotope": "43Ca", "quadrupole_coupling_size_MHz": 2.02, "highest_NQR_line_MHz": 0.432}, "Cu": {"Vzz_1e21_V_per_m2": 5.32, "asymmetry": 0.0, "Vzz_axis": "along c", "isotope": "63Cu", "quadrupole_coupling_size_MHz": 28.3, "highest_NQR_line_MHz": 14.2}, "Si": {"Vzz_1e21_V_per_m2": 2.32, "asymmetry": 0.0}}}, "ground_state": {"method": "r²SCAN", "program": "dft", "energy_above_hull_meV_per_atom": 0, "magnetic_order": "none"}, "notes_on_the_results": {"notes": ["By Löwdin's projections, Cu's d orbitals hold 9.73 electrons, and dxy + dx²−y² − (dxz + dyz)/2 − dz² is −0.06, with z along the axis of Vzz. These counts move charge from anions to cations, so they compare only between sites with like neighbours, and to about 0.03 electron. A positive imbalance makes Vzz more positive, but uneven p orbitals, which aren't counted, often outweigh it.", "At Ca and Si, a coarser mesh of k-points may change the gradient by up to a quarter, or by 0.04 × 10²¹ V/m² where it is small."]}, "run_times": {"this_property": ["r²SCAN single point with electric field gradients (8 atoms, 3,600 k-points): 12 s on 16 vCPUs (AMD EPYC).", "r²SCAN single point with electric field gradients (8 atoms, 1,792 k-points): 26 s on 4 vCPUs (AMD EPYC).", "r²SCAN single point (8 atoms, 720 k-points): 15 s on 4 vCPUs (AMD EPYC).", "Together these used 5.9 vCPU-minutes."]}}